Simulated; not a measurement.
{"formula": "KScGeBr6", "space_group": "P-31c", "property": "Bader charges", "method": {"name": "r²SCAN+rVV10, with Bader's analysis of the density", "program": "our DFT code", "known_error": "In our tests on over 100 crystals, our DFT code's and VASP's mean charges of an element differed by 0.01 e in the median, and by about 0.3 e at most, in perchlorates, where our DFT code's match a calculation with all the electrons."}, "notes": ["A Bader charge is not an oxidation state: in a salt it's usually smaller, and in an alloy it also counts how the atoms share the space.", "Our own script averages the atoms' charges, and gives any maximum of the density on a bond between two like atoms of a non-metal or metalloid to those atoms.", "The remaining notes are on the crystal's structure and ground state.", "The gap of a halide in r²SCAN+rVV10 is typically 25 to 35% too narrow, by our tests."], "structure": {"cell": {"a": 7.052, "c": 13.704}, "sites": [["K", "2b", 0, 0, 0], ["Sc", "2c", "1/3", "2/3", 0.25], ["Ge", "2d", "2/3", "1/3", 0.25], ["Br", "12i", 0.0144, 0.3767, 0.137]], "relaxed_in": "r²SCAN+rVV10", "starting_structure": "a calculated one from the Alexandria database"}, "values": {"mean_charges_e": {"K": 0.86, "Sc": 1.92, "Ge": 1.04, "Br": -0.64}, "mean_basin_volumes_Å3": {"K": 21.9, "Sc": 10.4, "Ge": 17.3, "Br": 40.1}}, "ground_state": {"method": "r²SCAN+rVV10", "program": "our DFT code", "energy_above_hull_meV_per_atom": 20, "magnetic_order": "none"}, "run_times": {"this_property": ["Our DFT code, r²SCAN+rVV10 single point with Bader charges (18 atoms, 75 k-points): 14 s on 16 vCPUs (Intel Xeon)."]}}